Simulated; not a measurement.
{"formula": "La2Cu3AgGa4", "space_group": "P-4m2", "property": "optical response and colour of a metal", "method": {"name": "r²SCAN", "program": "dft", "known_error": "In our tests on 21 metals, its reflectance near 633 nm missed the measured one by 4 percentage points in the median, but by 19 to 28 in copper, TiN and AuAl₂, and in an earlier test by 38 in VN."}, "notes": ["The spectrum is that of independent particles, without local fields or spin–orbit coupling. The free electrons' damping isn't calculated, but taken as 0.1 eV. The transitions between bands are smeared by 0.1 eV, and their lifetimes, which would smooth peaks and dips, are left out.", "A reflectance is a flat surface's at normal incidence, and the colour is that of its mirror reflection in daylight. They and ε are means over polarisations. The film is free-standing and has that mean ε, and the sunlight is AM1.5G. The sphere is far smaller than the wavelength, and a value for a range is a mean over photon energy.", "r²SCAN puts the filled d bands of Cu too high, so any transitions from them begin too low, in a true metal by some tenths of an eV. r²SCAN misplaces the f levels of La, so the transitions from or to them are unreliable.", "The lowest plasmon is taken as the first energy at which ε₁ rises through zero with an ε₂ under 2, or under 5 if that zero is sharp. The strongest peak of energy loss can lie far higher. Over 8 eV ε₁ often grazes zero, so the plasmon can be many eV wide, and another zero could have counted. Its energy hasn't been tested against measurement."], "structure": {"cell": {"a": 4.311, "c": 10.216}, "sites": [["La", "2g", 0, 0.5, 0.2548], ["Cu", "1a", 0, 0, 0], ["Cu", "2g", 0, 0.5, 0.6238], ["Ag", "1b", 0.5, 0.5, 0], ["Ga", "1c", 0.5, 0.5, 0.5], ["Ga", "1d", 0, 0, 0.5], ["Ga", "2g", 0, 0.5, 0.8623]], "relaxed_in": "r²SCAN", "starting_structure": "a calculated one from the Alexandria database"}, "values": {"unscreened_plasma_energy_of_free_electrons_eV": 4.92, "least_unscreened_plasma_energy_over_polarisations_eV": 4.37, "polarisation_of_plasmon_and_onset": "across c", "lowest_plasmon_eV": 12.93, "interband_onset_eV": null, "reflectance_percent": {"450 nm": 50, "550 nm": 56, "633 nm": 59, "650 nm": 61}, "permittivity_at_633_nm": {"ε1": -5.9, "ε2": 15}, "interband_ε2": {"0.5 eV": 73, "0.75 eV": 40, "1 eV": 27, "1.25 eV": 22, "1.5 eV": 20, "2 eV": 14, "3 eV": 7.5, "5 eV": 8.3}, "plasmonic_quality_−ε1/ε2_at_633_nm": 0.41, "colour_CIELAB": {"L*": 79, "a*": 1, "b*": 5, "C*": 5}, "sunlight_absorbed_by_an_opaque_piece_percent": 36, "daylight_through_a_10_nm_film_percent": 32, "width_of_hyperbolic_range_eV": 0.0, "absorption_of_a_small_sphere_in_water_um2_per_um3": {"400 to 700 nm": 24, "700 to 1350 nm": 5.3}, "mean_interband_ε2_from_800_to_2500_nm": 32}, "ground_state": {"method": "r²SCAN", "program": "dft", "energy_above_hull_meV_per_atom": 32, "magnetic_order": "none"}, "notes_on_the_results": {"notes": ["The free electrons' plasma energy is 4.92 eV (5.2 across c and 4.4 along c). The plasmon is given for light polarised across c, where the crystal conducts best. That polarisation's ε₁ first rises through zero at 3.24 eV, but with an ε₂ of 6.2 that is too damped to count as a plasmon. The lowest zero that is sharp, or has little loss, is the plasmon at 12.93 eV.", "Up to 8 eV, the mean ε₂ of the transitions between bands has a local peak of 10 at 4.1 eV. For light polarised across c, the ε₂ of the transitions between bands is already over 1 at 0.3 eV, the lowest energy that is looked at, so no onset is given. A clear window, in which it stays under 1 just above the plasmon, is looked for only where the plasmon lies under 5 eV.", "Between 0.5 and 5 eV, a small sphere of it in water absorbs with its most prominent peak at 3.08 eV, where its cross-section for each volume is 46 μm² per μm³ and ε is −2.4 + 5.9i for the polarisation that absorbs most. By 5 eV that cross-section has risen further, to 60. The sphere's plasmon needs ε₁ near −3.5 and a small ε₂.", "From 2.32 eV to 3.23 eV, ε₁ is negative for one polarisation and positive for another, and that is the widest of several such stretches. But to count as hyperbolic it has to be larger in size than ε₂ in both, and no such range is 0.05 eV wide. Within that stretch it comes nearest at 3.18 eV, where ε is −0.73 + 5.9i across c and 1.0 + 9.5i along c."]}, "run_times": {"this_property": ["r²SCAN single point with independent-particle optics (10 atoms, 294 k-points, 147-point k-mesh for the optics, 158 bands, k·p interpolation between the k-points): 2.2 min on 4 vCPUs (AMD EPYC)."]}}